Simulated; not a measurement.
{"series": "Scattering at the faces of CuAl2 (θ phase), with one adsorbed C in the cell", "what_changes": "the face", "about": "These values are gathered from the members' own records, and the series may have further members that aren't given here. A pair of members is compared in the methods that have both. The methods disagree on it if two put it in opposite orders, each by more than any stated margin, and it's otherwise too close to tell if one is within that margin. Signs are counted likewise. A percentage is null where the mean size is within the margin. Agreement between methods doesn't show that they're right.", "quantities": [{"quantity": "the defect's cross-section, in Å²", "methods_and_checks": ["Plane-wave PAW DFT in the DFT code gave the probabilities with which the face reflects each Bloch state at the Fermi level of a half-infinite crystal into each other one. Boltzmann's equation then gave what that costs a current along the face, with the crystal's own band velocities and one mean free path for all states. Nothing is fitted. Structures were relaxed in r²SCAN (with rVV10 under a sheet), in cells about 1 nm wide, but for steps and ordered layers. A learned potential first relaxed any defects and roughness, and annealed or melted any cover that was laid at random, which may have ordered. All methods share those structures. Faces and their endings were chosen by their geometry, and not by their energies. drift_lost is 0 for a face that keeps every electron's velocity along it, and 1 for a diffuse one, and it passes 1 where electrons are turned back. One minus it is the specularity that gives a thick film the same resistivity under Fuchs' boundary condition on this crystal's own Fermi surface. That isn't the one that the free-electron formula would fit, nor the share that keeps its wavevector. The added resistivity times the thickness is for one such face on a film that is much thicker than the mean free path, and doesn't depend on that path. Both are means over the current's directions in the face, unless one is named. A point defect's cross-section is the rise in drift_lost over the flat bare face's, times the area for each defect. The atoms are frozen. Left out are roughness on scales beyond the cell, any conduction by surface states or by a covering layer itself, collisions while an electron lingers at the face, and a thin film's own quantised bands. This method missed its lab check. The main method differed from 14 measured rises in resistivity of thin single-crystal films, of 6 elemental metals, by a factor of 1.8 on average (all too low), with a guessed roughness or cover and the other face diffuse. In the one magnet it was over fourfold too low. It differed from 12 measured effects of covering or roughening a face by a factor of 2.0 on average, and on differences between one metal's covers did hardly better than predicting none. Nearly all of those measurements are from one laboratory. No compound has a firm check. Earlier calculations of scattering at faces missed too. For adsorbates in eight small cells, a cutoff of 570 eV, a thicker slab and a denser self-consistent mesh each moved drift_lost by at most 1.5%, four times the summed k-points by at most 3% (but one bare face's by 7%), and a deeper and finer relaxation by at most 6%. Cells 1.5 times as wide moved it by at most 3% for four rough faces and by +13% for an oxidised one, and raised four lone adsorbates' cross-sections by 0 to 23%. A smearing of 0.2 eV can itself change a face's reflections. Quantum wave packets, in tight-binding models fitted to DFT, were run on wide unrelaxed films 4 to 10 nm thick, with a lifetime of 15 fs. Their rise over the bulk's resistivity was the following multiple of this model's for the same finite film: 1.07 to 1.4 for rough Cu(111) and Cu(100), 1.4 to 1.6 for rough Rh(111), 1.6 to 2.4 for rough Mo(100), 0.8 to 0.9 for flat Cu(111), 1.2 to 1.3 for flat Rh(111), and 1.6 to 1.9 for flat Mo(100). On flat Cu(100) they gave a rise of 2 to 4%, where this model gives under 0.5%."], "members": [{"member": "CuAl2(110), ending in Al that lies 1.35 Å above the next layer, of Al (cut 1)", "note": "It has one in each 163 Å².", "r²SCAN": 42.5, "PBEsol": 40.7, "LAK": 42.4}, {"member": "CuAl2(100), ending in Al that lies 1.09 Å above the next layer, of Al", "note": "It has one in each 115 Å². In this cell the flat bare face is reconstructed, with its outermost atoms 0.49 Å rms off the crystal's period. It may differ in another cell or when warm. Even the face's atoms over 4.8 Å from the defect moved by 0.35 Å rms, so its cross-section may include a change of the whole cell's reconstruction, and not be a lone defect's.", "r²SCAN": 23.8, "PBEsol": 23.7, "LAK": 23.2}, {"member": "CuAl2(001), ending in Al", "note": "It has one in each 144 Å².", "r²SCAN": 46.1, "PBEsol": 47.4, "LAK": 45.5}], "agreement": {"margin": 1.5, "all methods": {"on_each_member's_sign": {"agree": 3, "disagree": 0}, "on_each_pair's_order": {"agree": 3, "disagree": 0}}, "PBEsol against r²SCAN": {"on_each_member's_sign": {"agree": 3, "disagree": 0}, "on_each_pair's_order": {"agree": 3, "disagree": 0}, "mean_difference": -0.2, "mean_absolute_difference_as_percent_of_the_mean_size": 2.8, "mean_absolute_difference_in_changes_between_members_as_percent_of_their_mean_size": 13.9}, "LAK against r²SCAN": {"on_each_member's_sign": {"agree": 3, "disagree": 0}, "on_each_pair's_order": {"agree": 3, "disagree": 0}, "mean_difference": -0.433, "mean_absolute_difference_as_percent_of_the_mean_size": 1.2, "mean_absolute_difference_in_changes_between_members_as_percent_of_their_mean_size": 2.2}}}, {"quantity": "the rise in resistivity times thickness for one defect on each nm², in µΩ cm nm", "methods_and_checks": ["Plane-wave PAW DFT in the DFT code gave the probabilities with which the face reflects each Bloch state at the Fermi level of a half-infinite crystal into each other one. Boltzmann's equation then gave what that costs a current along the face, with the crystal's own band velocities and one mean free path for all states. Nothing is fitted. Structures were relaxed in r²SCAN (with rVV10 under a sheet), in cells about 1 nm wide, but for steps and ordered layers. A learned potential first relaxed any defects and roughness, and annealed or melted any cover that was laid at random, which may have ordered. All methods share those structures. Faces and their endings were chosen by their geometry, and not by their energies. drift_lost is 0 for a face that keeps every electron's velocity along it, and 1 for a diffuse one, and it passes 1 where electrons are turned back. One minus it is the specularity that gives a thick film the same resistivity under Fuchs' boundary condition on this crystal's own Fermi surface. That isn't the one that the free-electron formula would fit, nor the share that keeps its wavevector. The added resistivity times the thickness is for one such face on a film that is much thicker than the mean free path, and doesn't depend on that path. Both are means over the current's directions in the face, unless one is named. A point defect's cross-section is the rise in drift_lost over the flat bare face's, times the area for each defect. The atoms are frozen. Left out are roughness on scales beyond the cell, any conduction by surface states or by a covering layer itself, collisions while an electron lingers at the face, and a thin film's own quantised bands. This method missed its lab check. The main method differed from 14 measured rises in resistivity of thin single-crystal films, of 6 elemental metals, by a factor of 1.8 on average (all too low), with a guessed roughness or cover and the other face diffuse. In the one magnet it was over fourfold too low. It differed from 12 measured effects of covering or roughening a face by a factor of 2.0 on average, and on differences between one metal's covers did hardly better than predicting none. Nearly all of those measurements are from one laboratory. No compound has a firm check. Earlier calculations of scattering at faces missed too. For adsorbates in eight small cells, a cutoff of 570 eV, a thicker slab and a denser self-consistent mesh each moved drift_lost by at most 1.5%, four times the summed k-points by at most 3% (but one bare face's by 7%), and a deeper and finer relaxation by at most 6%. Cells 1.5 times as wide moved it by at most 3% for four rough faces and by +13% for an oxidised one, and raised four lone adsorbates' cross-sections by 0 to 23%. A smearing of 0.2 eV can itself change a face's reflections. Quantum wave packets, in tight-binding models fitted to DFT, were run on wide unrelaxed films 4 to 10 nm thick, with a lifetime of 15 fs. Their rise over the bulk's resistivity was the following multiple of this model's for the same finite film: 1.07 to 1.4 for rough Cu(111) and Cu(100), 1.4 to 1.6 for rough Rh(111), 1.6 to 2.4 for rough Mo(100), 0.8 to 0.9 for flat Cu(111), 1.2 to 1.3 for flat Rh(111), and 1.6 to 1.9 for flat Mo(100). On flat Cu(100) they gave a rise of 2 to 4%, where this model gives under 0.5%."], "members": [{"member": "CuAl2(110), ending in Al that lies 1.35 Å above the next layer, of Al (cut 1)", "note": "It has one in each 163 Å².", "r²SCAN": 5.57, "PBEsol": 5.08, "LAK": 5.7}, {"member": "CuAl2(100), ending in Al that lies 1.09 Å above the next layer, of Al", "note": "It has one in each 115 Å². In this cell the flat bare face is reconstructed, with its outermost atoms 0.49 Å rms off the crystal's period. It may differ in another cell or when warm. Even the face's atoms over 4.8 Å from the defect moved by 0.35 Å rms, so its cross-section may include a change of the whole cell's reconstruction, and not be a lone defect's.", "r²SCAN": 3.47, "PBEsol": 3.35, "LAK": 3.46}, {"member": "CuAl2(001), ending in Al", "note": "It has one in each 144 Å².", "r²SCAN": 9.18, "PBEsol": 8.99, "LAK": 9.2}], "agreement": {"margin": 0.2, "all methods": {"on_each_member's_sign": {"agree": 3, "disagree": 0}, "on_each_pair's_order": {"agree": 3, "disagree": 0}}, "PBEsol against r²SCAN": {"on_each_member's_sign": {"agree": 3, "disagree": 0}, "on_each_pair's_order": {"agree": 3, "disagree": 0}, "mean_difference": -0.267, "mean_absolute_difference_as_percent_of_the_mean_size": 4.4, "mean_absolute_difference_in_changes_between_members_as_percent_of_their_mean_size": 6.5}, "LAK against r²SCAN": {"on_each_member's_sign": {"agree": 3, "disagree": 0}, "on_each_pair's_order": {"agree": 3, "disagree": 0}, "mean_difference": 0.0467, "mean_absolute_difference_as_percent_of_the_mean_size": 0.9, "mean_absolute_difference_in_changes_between_members_as_percent_of_their_mean_size": 2.5}}}]}